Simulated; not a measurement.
{"formula": "YCuSi", "space_group": "P-6m2", "property": "electric field gradients and quadrupole couplings", "method": {"name": "r²SCAN", "program": "dft", "known_error": "In our tests on 74 crystals, 83 quadrupole couplings of various elements lay typically 10% from the measured ones, and within 25% four times in five, though small ones can be far off."}, "notes": ["The gradients are for atoms at rest. Vzz is the tensor's principal value of largest size. A coupling is the size of eQVzz/h, for the isotope's tabulated quadrupole moment Q (Stone, IAEA, INDC(NDS)-0833, 2021)."], "caution": "Some of these results are doubtful; see the notes after them.", "structure": {"cell": {"a": 4.01, "c": 4.056}, "sites": [["Y", "1a", 0, 0, 0], ["Cu", "1d", "1/3", "2/3", 0.5], ["Si", "1f", "2/3", "1/3", 0.5]], "relaxed_in": "r²SCAN", "starting_structure": "a calculated one from the Materials Project"}, "values": {"sites": {"Y": {"Vzz_1e21_V_per_m2": -1.17, "asymmetry": 0.0}, "Cu": {"Vzz_1e21_V_per_m2": 3.71, "asymmetry": 0.0, "Vzz_axis": "along c", "isotope": "63Cu", "quadrupole_coupling_size_MHz": 19.7, "highest_NQR_line_MHz": 9.86}, "Si": {"Vzz_1e21_V_per_m2": 0.31, "asymmetry": 0.0}}}, "ground_state": {"method": "r²SCAN", "program": "dft", "energy_above_hull_meV_per_atom": 24, "magnetic_order": "none"}, "notes_on_the_results": {"notes": ["By Löwdin's projections, Cu's d orbitals hold 9.67 electrons, and dxy + dx²−y² − (dxz + dyz)/2 − dz² is −0.06, with z along the axis of Vzz. These counts move charge from anions to cations, so they compare only between sites with like neighbours, and to about 0.03 electron. A positive imbalance makes Vzz more positive, but uneven p orbitals, which aren't counted, often outweigh it.", "At Y and Si, a coarser mesh of k-points may change the gradient by up to a quarter, or by 0.04 × 10²¹ V/m² where it is small.", "The remaining notes are on the crystal's structure and ground state.", "The crystal lies 24 meV per atom above another structure of this formula, a measured one (COD 1542223) in space group P6_3/mmc."]}, "run_times": {"this_property": ["r²SCAN single point with electric field gradients (3 atoms, 28×28×28 k-mesh): 9 s on 16 vCPUs (AMD EPYC).", "r²SCAN single point with electric field gradients (3 atoms, 20×20×20 k-mesh): 37 s on 4 vCPUs (Intel Xeon).", "r²SCAN single point (3 atoms, 17×17×17 k-mesh): 26 s on 4 vCPUs (Intel Xeon).", "Together these used 6.6 vCPU-minutes."]}}